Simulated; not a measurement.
{"formula": "Gd2NCl3", "space_group": "Pbcn", "property": "magnetic ground state among collinear orders", "method": {"name": "r²SCAN", "program": "dft", "known_error": "On compounds whose moments are Gd's in our tests, it told rightly whether a magnet has a net moment or is an antiferromagnet in 74 of 88, and gave a net moment to 14 of the 68 antiferromagnets. Its competing phases and elements may have used one too. Put on one zero, their energies agreed within 0.13 meV per atom in nine of ten, but about one magnetic run in fifty ended in another state."}, "notes": ["The moments are spins alone, and a site's is that within a sphere whose radius is about 0.4 of its atom's shortest bond.", "The gap of a halide in r²SCAN is typically 25 to 35% too narrow, by our tests."], "caution": "Some of these results are doubtful; see the notes after them.", "structure": {"cell": {"a": 13.065, "b": 6.738, "c": 6.144}, "sites": [["Gd", "8d", 0.0916, 0.1731, 0.0069], ["N", "4c", 0, 0.9905, 0.25], ["Cl", "4c", 0, 0.4992, 0.25], ["Cl", "8d", 0.2198, 0.1382, 0.3928]], "relaxed_in": "r²SCAN", "starting_structure": "a calculated one from the Materials Project"}, "values": {"magnetic_order": "antiferromagnetic", "kind_of_order_is_decided_in_this_method": true, "net_moment_μB_per_formula_unit": 0.0, "site_moments_μB": {"Gd": [6.85, -6.85]}, "list_of_orders": [{"order": "the ground state's order (spins opposed in none of the Gd–Gd pairs at 3.34 Å, all at 3.83 Å, none at 5.01 Å, all at 5.26 Å, none at 5.34 Å and all at 5.37 Å)", "energy_meV_per_magnetic_atom": -1.8}, {"order": "spins opposed in none of the Gd–Gd pairs at 3.34 Å, all at 3.83 Å, none at 5.01 Å, none at 5.26 Å, all at 5.34 Å and all at 5.37 Å", "energy_meV_per_magnetic_atom": -1.7}, {"order": "spins opposed in none of the Gd–Gd pairs at 3.34 Å, all at 3.83 Å, all at 5.01 Å, half at 5.26 Å, half at 5.34 Å and none at 5.37 Å", "energy_meV_per_magnetic_atom": -1.7}, {"order": "spins opposed in 1/4 of the Gd–Gd pairs at 3.34 Å, 3/4 at 3.83 Å, 1/4 at 5.01 Å, 3/4 at 5.26 Å, 1/4 at 5.34 Å and 3/4 at 5.37 Å", "energy_meV_per_magnetic_atom": -1.3}, {"order": "parallel spins", "energy_meV_per_magnetic_atom": 0}]}, "ground_state": {"method": "r²SCAN", "program": "dft", "energy_above_hull_meV_per_atom": 0}, "notes_on_the_results": {"notes": ["By their coarse meshes of k-points, the list's energies can be several meV off.", "Spins are parallel out to 3.34 Å, and opposed in all of the Gd–Gd pairs at 3.83 Å and in all at 3.86 Å. The spins form alternating (001) layers, 3.1 Å apart. The pairs that Cl bridges at over 140° are Gd–Cl–Gd at 5.34 Å (143°), all parallel.", "This is the lowest state found from 31 collinear starts. The list's distances and energies, per Gd, are from rougher runs with fewer k-points, on the structure relaxed from parallel spins. With the full k-points, and relaxed only where that promised a gain, this state lies 1.8 meV per Gd below parallel spins. Relaxing this order promised next to no gain, so its structure is the one to which the parallel start relaxed. The list leaves out further states, from −1.2 up."]}}